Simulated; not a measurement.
{"formula": "YIrSi2", "space_group": "Immm", "property": "plasma frequency and Fermi velocity", "method": {"name": "r²SCAN", "program": "Our DFT code and BoltzTraP2 26.3.1", "known_error": "In our tests on 28 metals, its plasma frequencies missed the measured ones by 13% in the median and were mostly too high, most of all in the magnets Fe and FeSn, at 1.7 and 2.6 times the measured."}, "notes": ["BoltzTraP2 interpolated the bands from 2392 irreducible k-points. The sums over the Fermi surface are at 300 K, without spin–orbit coupling. The plasma frequency is Drude's, unscreened. All electrons are taken to have one mean free path λ, which isn't calculated. Correlations that make electrons heavier are left out."], "structure": {"cell": {"a": 4.182, "b": 8.602, "c": 15.744}, "sites": [["Y", "4g", 0, 0.2431, 0], ["Y", "4i", 0, 0, 0.2058], ["Ir", "8l", 0, 0.2474, 0.3545], ["Si", "4i", 0, 0, 0.4226], ["Si", "4j", 0.5, 0, 0.0752], ["Si", "8l", 0, 0.3452, 0.201]], "relaxed_in": "r²SCAN", "starting_structure": "a calculated one, made by putting other elements into a structure from the Materials Project or the Crystallography Open Database and relaxing it with the learned potential PET-OMat"}, "values": {"plasma_frequency_eV": 3.36, "rms_fermi_velocity_1e5_m_per_s": 4.85, "resistivity_times_mean_free_path_1e-16_ohm_m2": 22.9, "lowest_plasma_frequency_eV": 2.51, "highest_plasma_frequency_eV": 4.54, "resistivity_times_mean_free_path_along_best_axis_1e-16_ohm_m2": 12.6, "resistivity_times_mean_free_path_along_worst_axis_1e-16_ohm_m2": 42.8}, "ground_state": {"method": "r²SCAN", "program": "our DFT code", "energy_above_hull_meV_per_atom": 18, "magnetic_order": "none"}, "notes_on_the_results": {"notes": ["The plasma frequency is 4.54 eV along a, 2.63 along b and 2.51 along c, with a root mean square of 3.36. On their own k-mesh, these sums have 0.33 states per eV and atom at the Fermi level.", "The resistivity times λ is 12.6 × 10⁻¹⁶ Ω m² along a, 35.4 along b and 42.8 along c, with a harmonic mean of 22.9.", "The remaining notes are on the crystal's structure and ground state.", "An estimate puts this formula's other structure higher. It rests on a stored DFT result in ABINIT's r²SCAN, shifted by a fit to the scale of our DFT code's r²SCAN. Only the shift depends on a structure that a learned potential relaxed."]}, "run_times": {"this_property": ["Our DFT code, r²SCAN single point with band energies, 10 runs (16 atoms, 192 k-points): from 11 s (bands at 60 k-points) to 45 s (bands at 1,196 k-points) on 16 vCPUs (AMD EPYC), summing to 5.0 min.", "BoltzTraP2, band interpolation and Boltzmann transport, 5 runs (16 atoms, 7 bands): from 4 s (60 irreducible k-points) to 32 s (2,392 irreducible k-points) on 4 vCPUs (AMD EPYC), summing to 54 s.", "Together these used 83 vCPU-minutes."]}}